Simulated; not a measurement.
{"formula": "C11H16N4O2S", "space_group": "P-1", "property": "electric field gradients and quadrupole couplings", "method": {"name": "r²SCAN+rVV10", "program": "dft", "known_error": "In our tests on 74 crystals, 83 quadrupole couplings of various elements lay typically 10% from the measured ones, and within 25% four times in five, though small ones can be far off."}, "notes": ["The gradients are for atoms at rest. Vzz is the tensor's principal value of largest size. A coupling is the size of eQVzz/h, for the isotope's tabulated quadrupole moment Q (Stone, IAEA, INDC(NDS)-0833, 2021). A site's number counts its element's sites in the structure's order.", "Our tests had no ²H, and no ¹⁴N in a molecule. Where water or a CH₃, NH₃ or NH₄ group turns, a measured coupling is an average, and can be far smaller.", "The remaining notes are on the crystal's structure and ground state.", "In a crystal of molecules, the gap in r²SCAN+rVV10 was typically 35 to 45% narrower than by G₀W₀ in our tests."], "caution": "Some of these results are doubtful; see the notes after them.", "structure": {"cell": {"a": 7.213, "b": 8.885, "c": 11.04, "alpha": 110.45, "beta": 95.23, "gamma": 107.71}, "sites": [["C", "2i", 0.0244, 0.1866, 0.236], ["C", "2i", 0.0423, 0.0875, 0.8743], ["C", "2i", 0.1053, 0.4971, 0.2931], ["C", "2i", 0.121, 0.3654, 0.3299], ["C", "2i", 0.1825, 0.6677, 0.3828], ["C", "2i", 0.2131, 0.4078, 0.4616], ["C", "2i", 0.2687, 0.4203, -0.0047], ["C", "2i", 0.2735, 0.707, 0.5121], ["C", "2i", 0.2895, 0.5788, 0.552], ["C", "2i", 0.3025, 0.1451, 0.6331], ["C", "2i", 0.3083, 0.314, 0.6289], ["H", "2i", 0.0291, 0.4622, 0.1925], ["H", "2i", 0.1702, 0.7679, 0.3516], ["H", "2i", 0.149, 0.0555, 0.61], ["H", "2i", 0.227, 0.3753, 0.6972], ["H", "2i", 0.2773, 0.551, 0.0127], ["H", "2i", 0.3275, 0.1353, 0.3606], ["H", "2i", 0.3174, 0.4107, 0.0877], ["H", "2i", 0.3293, 0.8387, 0.5848], ["H", "2i", 0.3615, 0.3839, 0.9265], ["H", "2i", 0.3896, 0.1306, 0.2177], ["H", "2i", 0.355, 0.6114, 0.6542], ["H", "2i", 0.3811, 0.0865, 0.5613], ["H", "2i", 0.3766, 0.1646, 0.731], ["H", "2i", 0.3539, 0.7991, 0.8754], ["H", "2i", 0.4618, 0.4041, 0.652], ["H", "2i", 0.4408, 0.178, 0.0403], ["O", "2i", 0.2141, 0.2751, 0.4951], ["O", "2i", 0.4605, 0.7518, 0.8758], ["N", "2i", 0.1026, 0.0589, 0.2147], ["N", "2i", 0.1575, 0.881, 0.8384], ["N", "2i", 0.1999, 0.054, 0.9093], ["N", "2i", 0.2925, 0.0653, 0.261], ["S", "2i", 0.012, 0.2842, 0.9187]], "relaxed_in": "r²SCAN+rVV10", "starting_structure": "a measured one from the Crystallography Open Database"}, "values": {"sites": {"C1": {"Vzz_1e21_V_per_m2": -1.94, "asymmetry": 0.31}, "C2": {"Vzz_1e21_V_per_m2": -1.19, "asymmetry": 0.41}, "C3": {"Vzz_1e21_V_per_m2": 2.99, "asymmetry": 0.25}, "C4": {"Vzz_1e21_V_per_m2": -1.4, "asymmetry": 0.43}, "C5": {"Vzz_1e21_V_per_m2": 2.53, "asymmetry": 0.07}, "C6": {"Vzz_1e21_V_per_m2": -3.39, "asymmetry": 0.18}, "C7": {"Vzz_1e21_V_per_m2": 3.0, "asymmetry": 0.06}, "C8": {"Vzz_1e21_V_per_m2": 3.13, "asymmetry": 0.12}, "C9": {"Vzz_1e21_V_per_m2": 2.29, "asymmetry": 0.34}, "C10": {"Vzz_1e21_V_per_m2": 0.61, "asymmetry": 0.21}, "C11": {"Vzz_1e21_V_per_m2": 4.81, "asymmetry": 0.1}, "H1": {"Vzz_1e21_V_per_m2": 2.84, "asymmetry": 0.06, "isotope": "2H", "quadrupole_coupling_size_MHz": 0.197, "highest_NQR_line_MHz": 0.15}, "H2": {"Vzz_1e21_V_per_m2": 2.86, "asymmetry": 0.07, "isotope": "2H", "quadrupole_coupling_size_MHz": 0.198, "highest_NQR_line_MHz": 0.152}, "H3": {"Vzz_1e21_V_per_m2": 2.76, "asymmetry": 0.02, "isotope": "2H", "quadrupole_coupling_size_MHz": 0.191, "highest_NQR_line_MHz": 0.144}, "H4": {"Vzz_1e21_V_per_m2": 2.63, "asymmetry": 0.08, "isotope": "2H", "quadrupole_coupling_size_MHz": 0.182, "highest_NQR_line_MHz": 0.14}, "H5": {"Vzz_1e21_V_per_m2": 2.76, "asymmetry": 0.06, "isotope": "2H", "quadrupole_coupling_size_MHz": 0.191, "highest_NQR_line_MHz": 0.146}, "H6": {"Vzz_1e21_V_per_m2": 3.39, "asymmetry": 0.17, "isotope": "2H", "quadrupole_coupling_size_MHz": 0.234, "highest_NQR_line_MHz": 0.186}, "H7": {"Vzz_1e21_V_per_m2": 2.76, "asymmetry": 0.04, "isotope": "2H", "quadrupole_coupling_size_MHz": 0.191, "highest_NQR_line_MHz": 0.145}, "H8": {"Vzz_1e21_V_per_m2": 2.87, "asymmetry": 0.06, "isotope": "2H", "quadrupole_coupling_size_MHz": 0.199, "highest_NQR_line_MHz": 0.152}, "H9": {"Vzz_1e21_V_per_m2": 2.85, "asymmetry": 0.06, "isotope": "2H", "quadrupole_coupling_size_MHz": 0.197, "highest_NQR_line_MHz": 0.151}, "H10": {"Vzz_1e21_V_per_m2": 2.79, "asymmetry": 0.22, "isotope": "2H", "quadrupole_coupling_size_MHz": 0.193, "highest_NQR_line_MHz": 0.155}, "H11": {"Vzz_1e21_V_per_m2": 2.76, "asymmetry": 0.09, "isotope": "2H", "quadrupole_coupling_size_MHz": 0.191, "highest_NQR_line_MHz": 0.148}, "H12": {"Vzz_1e21_V_per_m2": 2.8, "asymmetry": 0.04, "isotope": "2H", "quadrupole_coupling_size_MHz": 0.194, "highest_NQR_line_MHz": 0.147}, "H13": {"Vzz_1e21_V_per_m2": 2.79, "asymmetry": 0.04, "isotope": "2H", "quadrupole_coupling_size_MHz": 0.193, "highest_NQR_line_MHz": 0.146}, "H14": {"Vzz_1e21_V_per_m2": 3.32, "asymmetry": 0.12, "isotope": "2H", "quadrupole_coupling_size_MHz": 0.23, "highest_NQR_line_MHz": 0.179}, "H15": {"Vzz_1e21_V_per_m2": 2.63, "asymmetry": 0.08, "isotope": "2H", "quadrupole_coupling_size_MHz": 0.182, "highest_NQR_line_MHz": 0.14}, "H16": {"Vzz_1e21_V_per_m2": 3.45, "asymmetry": 0.11, "isotope": "2H", "quadrupole_coupling_size_MHz": 0.238, "highest_NQR_line_MHz": 0.185}, "O1": {"Vzz_1e21_V_per_m2": 16.8, "asymmetry": 0.68, "isotope": "17O", "quadrupole_coupling_size_MHz": 10.4, "highest_NQR_line_MHz": 2.9}, "O2": {"Vzz_1e21_V_per_m2": -12.3, "asymmetry": 0.92, "isotope": "17O", "quadrupole_coupling_size_MHz": 7.63, "highest_NQR_line_MHz": 2.04}, "N1": {"Vzz_1e21_V_per_m2": -7.79, "asymmetry": 0.5, "Vzz_axis": "at 90° to its shortest bond (to C)", "isotope": "14N", "quadrupole_coupling_size_MHz": 3.85, "highest_NQR_line_MHz": 3.36}, "N2": {"Vzz_1e21_V_per_m2": -7.79, "asymmetry": 0.76, "Vzz_axis": "at 40° to its shortest bond (to C)", "isotope": "14N", "quadrupole_coupling_size_MHz": 3.85, "highest_NQR_line_MHz": 3.62}, "N3": {"Vzz_1e21_V_per_m2": -7.42, "asymmetry": 0.97, "Vzz_axis": "at 40° to its shortest bond (to C)", "isotope": "14N", "quadrupole_coupling_size_MHz": 3.67, "highest_NQR_line_MHz": 3.64}, "N4": {"Vzz_1e21_V_per_m2": -12.0, "asymmetry": 0.97, "isotope": "14N", "quadrupole_coupling_size_MHz": 5.93, "highest_NQR_line_MHz": 5.89}, "S": {"Vzz_1e21_V_per_m2": -24.5, "asymmetry": 0.76, "isotope": "33S", "quadrupole_coupling_size_MHz": 41.1, "highest_NQR_line_MHz": 22.5}}}, "ground_state": {"method": "r²SCAN+rVV10", "program": "dft", "energy_above_hull_meV_per_atom": 229, "magnetic_order": "none"}, "notes_on_the_results": {"notes": ["By Löwdin's projections, N1's p orbital along the axis of Vzz holds 1.50 electrons, and the two across it 1.14 each on average; N2's p orbital along the axis of Vzz holds 1.50 electrons, and the two across it 1.14 each on average; N4's p orbital along the axis of Vzz holds 1.79 electrons, and the two across it 1.17 each on average. These counts move charge from anions to cations, so they compare only between sites with like neighbours, and to about 0.03 electron. In our tests such counts followed large changes of a gradient, but not always those of about 10%.", "Where the asymmetry is near 1, Vzz's sign and axis say little.", "The remaining notes are on the crystal's structure and ground state.", "Its volume ends 9% smaller than in the measured structure from which it began. The calculation leaves out thermal and zero-point expansion."]}, "run_times": {"this_property": ["r²SCAN+rVV10 single point with electric field gradients (68 atoms, 60 k-points): 30 s on 16 vCPUs (AMD EPYC).", "r²SCAN+rVV10 single point (68 atoms, 60 k-points): 40 s on 16 vCPUs (AMD EPYC).", "Together these used 19 vCPU-minutes."]}}